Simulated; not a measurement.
{"fragment": "CH3CHOH", "formula": "C2H5O", "covered_by": "CH2CHCHCH2*, 2 in the cell, or 1.8 a nm²", "face": "Mo(110)", "about": "Part of a network of reactions for the thermal atomic layer deposition of Mo on itself. The slab was cut from the crystal at rev-vdW-DF2's lattice (a = 3.149 Å), and is 6.7 Å thick, with its lowest 50% of atoms held. In rev-vdW-DF2's tests of this slab with Cl, CO and an adatom, a finer k-mesh than the energies' moved an energy of adsorption by up to 0.03 eV (1.5%), a wider cell (where the site was the same) by 0.02 eV (0.8%), and more held layers by 0.02 eV (0.9%), where the percentages are of those energies' mean size. ", "method": "Plane-wave PAW DFT in our DFT code. rev-vdW-DF2 made the structures and vibrations, from starts that learned potentials proposed, and r²SCAN+rVV10, optB88-vdW and RPBE are single points on those structures. optB88-vdW is close kin to rev-vdW-DF2, so their agreement shows little. RPBE has no dispersion, so it binds large fragments too weakly, to the slab and to each other. A star marks what is adsorbed. Energies are electronic, with no zero-point energy unless they say so. PET-MAD ran with D3 dispersion. The slab is Mo64, with its lowest 32 atoms held, in a cell of 1.12 nm² by 25 Å, with a dipole correction. Its k-mesh is 2×2 shifted for structures and 3×3 for energies, which are extrapolated from a Gaussian smearing of 0.2 eV. Each energy had a search for lower electronic states. rev-vdW-DF2's also tested for a magnet, and the other methods have spin only where it found one. In a bond or a structure the slab's atoms are marked (s) and the layer's (l), and z is from the slab's highest atom under the layer alone. Atoms count as bonded within 1.22 times the sum of their covalent radii plus 0.1 Å, and hollows of different stacking aren't told apart. Wavenumbers are with the slab held still, so by the reduced mass the stretch of a bond to one of its atoms is too low, by up to about half where that atom is much the lighter. The layer is held still too, so the stretch of a heavy atom's bond to one of its light atoms can be several times too low. The layer's copies are spectators, and whatever the equation names is added to them. Every structure has that same count, which stay whole on the slab but are arranged anew, and its energy is taken against the layer alone, as its own search arranged it, which needn't be the lowest way. What is added can squeeze the spectators into the rest of a small cell, which can cost more than on a wide face at this coverage. Only a metal atom that is added, bare or in a complex, may bond to spectators, and not if one of its ligands is their like. Any other bond to one counts as another species, and so as another step. Whether such a layer would form, or last at a process's temperature, isn't tested here.", "the_layer_alone_in_rev-vdW-DF2": {"copies_by_their_bonds": {"C to 2 Mo (×4); H to 1 Mo": 1, "C to 1 Mo; C to 2 Mo (×2); C to 3 Mo; H to 1 Mo (×2)": 1}}, "known_errors": ["Against 9 binding energies of H, O and small molecules on Ru, Rh and Ir, derived from measurements, the mean absolute error was 0.33 eV (29% of the mean size) in rev-vdW-DF2, 0.49 (43%) in r²SCAN+rVV10, 0.33 (29%) in optB88-vdW and 0.29 (25%) in RPBE. In rev-vdW-DF2, all of them were too strong. RPBE's error is mostly that of NH₃ and two alkanes, which it binds too weakly or not at all. In rev-vdW-DF2, 7 differences between them of over 0.2 eV (0.61 on average) were 25% off, and 100% had the right sign. So rev-vdW-DF2 missed our pass mark (0.2 eV and 25%, with differences under 50% off and 85% right in sign). Trends between faces are barely tested. No measured case had a halogen, a precursor or a large ligand, or was on Mo or a compound.", "That check is of clean faces. Among spectators only two values were checked, water's binding among O on Ru and CO's barrier to burning among O on Rh (with 0.44 of a layer, against the measured 0.5), and the mean absolute error was 0.18 eV (20% of the mean size) in rev-vdW-DF2, 0.33 (37%) in r²SCAN+rVV10, 0.18 (21%) in optB88-vdW and 0.27 (30%) in RPBE. These are too few for a pass.", "A lower arrangement may exist. A fragment that is no step's reactant has seldom had such a start.", "Of 161 random states and tops on covered faces, a search twice as long from another seed found one lower by over 0.1 eV for 29 (18%), by 1.12 eV at most, and only a higher one for 25. It found one for 1 of the 2 that had none.", "In 14 random cases with no spin in the narrower cells, VASP's r²SCAN+rVV10 gave the saddles' heights over their two ends within 0.008 eV of this program's on average (1.0% of their mean size), and 0.04 eV at worst."], "search": "The learned potential PET-MAD relaxed 56 starts, and then 32 changes to the lowest. Some were set aside, as it bonded to a spectator (1 start); it broke up (1 start). Another learned potential relaxed the lowest again. DFT relaxed 5 of the proposed structures.", "reaction": "2 CH4(g) + H2O(g) → CH3CHOH* + 2.5 H2(g)", "its_energy_eV": {"covered": {"rev-vdW-DF2": 1.22, "r²SCAN+rVV10": 1.3, "optB88-vdW": 1.15, "RPBE": 2.43, "range": "1.28 eV, 84% of their mean size (0.15 eV without RPBE)", "signs": "agree"}, "clean": {"rev-vdW-DF2": 0.98, "r²SCAN+rVV10": 1.03, "optB88-vdW": 0.97, "RPBE": 2.14}}, "rise_from_the_clean_face_eV": {"rev-vdW-DF2": 0.24, "r²SCAN+rVV10": 0.27, "optB88-vdW": 0.18, "RPBE": 0.29, "range": "0.11 eV, 45% of their mean size (0.09 eV without RPBE)", "signs": "agree"}, "in_rev-vdW-DF2": {"bonded": "C to 2 Mo; H to 1 Mo; O to 1 Mo", "bonded_on_the_clean_face": "C to 2 Mo; H to 1 Mo; O to 1 Mo", "bonds_to_the_slab_Å": {"C5–Mo(s)": [2.27, 2.52], "H6–Mo(s)": [2.11], "O7–Mo(s)": [2.25]}, "own_bonds_Å": {"C1–H2": 1.1, "C1–H3": 1.1, "C1–H4": 1.11, "C1–C5": 1.53, "C5–H6": 1.14, "C5–O7": 1.51, "O7–H8": 0.98}, "bader_charge_e": -0.54, "bader_charges_e": {"C1": 0.02, "H2": 0.01, "H3": -0.01, "H4": -0.0, "C5": 0.0, "H6": -0.06, "O7": -1.05, "H8": 0.54}, "work_function_eV": {"the_layer_alone": 3.86, "with_it": 3.57}, "wavenumbers_cm-1": "93 108 144 188 234 289 365 465 533 691 932 964 1000 1105 1191 1307 1332 1414 1428 2488 2898 2964 3012 3488", "to_the_nearest_spectators_Å": ["H2–H(l) 2.23", "H6–H(l) 2.81"], "structure_Å": "C1 0.00 0.00 3.07; H2 0.91 0.62 3.06; H3 0.32 -1.06 3.10; H4 -0.56 0.22 4.00; C5 -0.85 0.29 1.84; H6 -1.12 1.40 1.93; O7 -2.22 -0.31 2.09; H8 -2.06 -1.24 2.37; Mo(s) -0.88 1.88 -0.11; Mo(s) 0.02 -0.59 -0.05; Mo(s) -2.76 -0.59 -0.08; H(l) 2.56 1.79 2.11; H(l) -0.56 4.06 2.65"}, "run_times": ["a search for a fragment's layers with the learned potential PET-MAD (114 atoms): 840 s on 16 vCPUs (AMD EPYC).", "anneals by molecular dynamics, and relaxations with a learned potential, and not DFT (84 atoms): 120 s on one shared H100.", "relaxations with a learned potential, and not DFT, 2 runs (84 to 92 atoms): 1 to 2 s each on one shared H100.", "rev-vdW-DF2 relaxation of a slab in our DFT code, 9 runs (84 to 92 atoms): 75 to 265 s each on 16 vCPUs (AMD EPYC).", "rev-vdW-DF2 single point on a slab in our DFT code, with a search for lower electronic states, 4 runs (84 to 92 atoms): 36 to 435 s each on 16 vCPUs (AMD EPYC).", "a search for a fragment's poses with the learned potential PET-MAD (72 atoms): 450 s on 16 vCPUs (AMD EPYC).", "a search for a fragment's poses among spectators with the learned potential PET-MAD (92 atoms): 493 s on 16 vCPUs (AMD EPYC).", "r²SCAN+rVV10 single point on a slab in our DFT code, with a search for lower electronic states, 2 runs (84 to 92 atoms): 217 to 280 s each on 16 vCPUs (AMD EPYC).", "optB88-vdW single point on a slab in our DFT code, with a search for lower electronic states, 2 runs (84 to 92 atoms): 79 to 94 s each on 16 vCPUs (AMD EPYC).", "RPBE single point on a slab in our DFT code, with a search for lower electronic states, 2 runs (84 to 92 atoms): 46 to 72 s each on 16 vCPUs (AMD EPYC).", "rev-vdW-DF2 force constants of an adsorbate by finite differences in our DFT code, 2 runs (92 atoms): 468 to 777 s each on 16 vCPUs (AMD EPYC)."]}